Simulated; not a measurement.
{"formula": "Ba3SrPt3", "space_group": "R-3", "property": "Bader charges", "method": {"name": "r²SCAN, with Bader's analysis of the density", "program": "our DFT code", "known_error": "In our tests on over 100 crystals, our DFT code's and VASP's mean charges of an element differed by 0.01 e in the median, and by about 0.3 e at most, in perchlorates, where our DFT code's match a calculation with all the electrons."}, "notes": ["A Bader charge is not an oxidation state: in a salt it's usually smaller, and in an alloy it also counts how the atoms share the space.", "Our own script averages the atoms' charges, and gives any maximum of the density on a bond between two like atoms of a non-metal or metalloid to those atoms.", "Electrons between the atoms, as in an electride, count as an atom's unless the density has a maximum there.", "The values leave out spin–orbit coupling."], "caution": "The crystal's structure or ground state is in some doubt; see the notes after the results.", "values": {"mean_charges_e": {"Ba": 1.13, "Sr": 1.32, "Pt": -1.57}, "mean_basin_volumes_Å3": {"Ba": 32.3, "Sr": 20.9, "Pt": 40.2}}, "structure": {"cell": {"a": 9.497, "c": 18.313}, "sites": [["Ba", "18f", 0.0204, 0.2823, 0.0988], ["Sr", "6c", 0, 0, 0.3274], ["Pt", "18f", 0.0052, 0.3938, 0.939]], "relaxed_in": "r²SCAN", "starting_structure": "a calculated one from the Alexandria database"}, "ground_state": {"method": "r²SCAN", "program": "our DFT code", "energy_above_hull_meV_per_atom": 43, "magnetic_order": "ferromagnetic", "kind_of_order_is_decided_in_this_method": false}, "notes_on_the_results": {"notes": ["The remaining notes are on the crystal's structure and ground state.", "The magnetic order is undecided, since no order with opposed spins was tried. DFT often gives a metal weak moments that the real one lacks, so this one's may not be real."]}, "run_times": {"this_property": ["Our DFT code, r²SCAN single point with Bader charges (14 atoms, 6×6×6 k-mesh, spin-polarised): 56 s on 16 vCPUs (AMD EPYC)."]}}